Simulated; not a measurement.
{"formula": "Ni5VO4(BO3)2", "space_group": "Pmc2_1", "property": "magnetic moments under pressure", "method": {"name": "r²SCAN+U (U = 2.4 eV on Ni and 1 eV on V), from cells of slightly less and more volume with the shape and atoms relaxed, at 0 K", "program": "dft", "known_error": "In our tests of r²SCAN on three strongly magnetic metals, the net moment's fall with pressure was within 12% of the measured one in two of them, but three times too small in YFe₂, and in 29 crystals whose d ln m/d ln V was 1 or more, another meta-GGA found no magnetic order in half, and typically differed by a factor of two in the rest."}, "notes": ["The remaining notes are on the crystal's structure and ground state.", "r²SCAN+U can choose the wrong magnetic order, or give one to a crystal that really has none."], "caution": "The crystal's structure or ground state is in some doubt; see the notes after the results.", "structure": {"cell": {"a": 2.981, "b": 9.166, "c": 12.245}, "sites": [["Ni", "2a", 0, 0.2432, 0], ["Ni", "2a", 0, 0.2452, 0.2778], ["Ni", "2a", 0, 0.2457, 0.5641], ["Ni", "2b", 0.5, 0.0099, 0.1663], ["Ni", "2b", 0.5, 0.2431, 0.7792], ["V", "2b", 0.5, 0.4913, 0.3948], ["B", "2b", 0.5, 0.0276, 0.42], ["B", "2b", 0.5, 0.4783, 0.1412], ["O", "2a", 0, 0.1346, 0.7031], ["O", "2a", 0, 0.143, 0.1369], ["O", "2a", 0, 0.3656, 0.424], ["O", "2a", 0, 0.3714, 0.8594], ["O", "2b", 0.5, 0.1038, 0.323], ["O", "2b", 0.5, 0.1026, 0.517], ["O", "2b", 0.5, 0.1237, 0.921], ["O", "2b", 0.5, 0.3726, 0.6399], ["O", "2b", 0.5, 0.4034, 0.043], ["O", "2b", 0.5, 0.402, 0.2391]], "relaxed_in": "r²SCAN+U (U = 2.4 eV on Ni and 1 eV on V)", "starting_structure": "a calculated one from the Materials Project"}, "values": {"log_moment_slope_with_log_volume": 0.09, "hydrostatic_bulk_modulus_GPa": 190}, "ground_state": {"method": "r²SCAN+U", "program": "dft", "energy_above_hull_meV_per_atom": 24, "magnetic_order": "antiferromagnetic", "kind_of_order_is_decided_in_this_method": false}, "notes_on_the_results": {"notes": ["With 2% less and more volume (steps of 0.02 in ln V), and the shape and atoms relaxed, in the same magnetic order, the pressure changes by +3.97 and −3.62 GPa, which is a bulk modulus of 190 GPa. Each 1% of volume changes a by 0.41%, b by 0.31% and c by 0.28%.", "The integral of the spin density's size, which is 0.62 μB per atom, changes by −0.19% when squeezed and by +0.18% when stretched, so d ln m/d ln V is 0.09.", "The remaining notes are on the crystal's structure and ground state.", "The magnetic order is undecided, since the lowest states are too close to rank with confidence.", "The crystal comes out as a metal with its U, which suits insulators: a U favours moments, and an order of charges or orbitals that would open a gap can be missed."]}, "run_times": {"this_property": ["r²SCAN+U relaxation in a fixed cell, 6 runs (72 atoms, 132 k-points, spin-polarised): from 5.5 min (3 steps) to 17 min (5 steps) on 16 vCPUs (Intel Xeon), summing to 61 min."]}}